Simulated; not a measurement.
{"formula": "Zr4CoIr", "space_group": "I422", "property": "altermagnetism and spin splitting", "method": {"name": "r²SCAN", "program": "dft", "known_error": "Its classing of a given order agreed with a second analysis for all 137 antiferromagnets in our tests, so it is as sure as the calculated order and structure."}, "notes": ["In the calculated order, spins are opposed in half of the Co–Co pairs at 5.36 Å and in all at 5.65 Å. The real crystal's pattern can be another.", "The values leave out spin–orbit coupling.", "The remaining notes are on the crystal's structure and ground state.", "r²SCAN puts the magnetic metals Cr, Fe and Co too low in energy beside many of their compounds, so one that has been made can seem unstable, most of all where that element is among its competing phases.", "r²SCAN can give a metal moments that are too large, or that the real one lacks, and can choose the wrong order."], "structure": {"cell": {"a": 6.438, "c": 5.651}, "sites": [["Zr", "8j", 0.173, 0.673, 0.25], ["Co", "2a", 0, 0, 0], ["Ir", "2b", 0, 0, 0.5]], "relaxed_in": "r²SCAN", "starting_structure": "a calculated one from the Alexandria database"}, "values": {"is_altermagnet": false, "largest_spin_moment_within_a_sphere_μB": 0.93}, "ground_state": {"method": "r²SCAN", "program": "dft", "energy_above_hull_meV_per_atom": 43, "magnetic_order": "antiferromagnetic"}, "notes_on_the_results": {"notes": ["It isn't an altermagnet, since a translation takes one spin's atoms to the other's, which makes the two spins' bands the same at every k-point. None of the orders that were searched is one."]}}